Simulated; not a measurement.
{"formula": "VMnIrZn", "space_group": "F-43m", "property": "magnetic ground state among collinear orders", "method": {"name": "r²SCAN", "program": "dft", "known_error": "On metals of V to Ni other than oxides and halides in our tests, it told rightly whether a magnet has a net moment or is an antiferromagnet in 82 of 96, made strong magnets' net moments 14% too large on average, and gave moments to 13 of 22 that have no magnetic order. Its competing phases and elements may have used any of our builds. Put on one zero, their energies agreed within 0.13 meV per atom in nine of ten, but about one magnetic run in fifty ended in another state."}, "notes": ["The moments are spins alone, and a site's is that within a sphere whose radius is about 0.4 of its atom's shortest bond.", "The values with spin–orbit coupling rest on a further run, with no atom moved and the spins started along c. All the others leave it out.", "Moments that are too large can reverse the polarisation's sign, as they do in iron.", "In our tests r²SCAN made most magnetic metals' net moments too large, a few by over half. A weak moment can be several times too large, and even a large one may not be real."], "caution": "Some of these results are doubtful; see the notes after them.", "values": {"magnetic_order": "ferrimagnetic", "kind_of_order_is_decided_in_this_method": false, "net_moment_μB_per_formula_unit": 2.24, "magnetisation_T": 0.48, "site_moments_μB": {"V": -1.32, "Mn": 3.45, "Ir": 0.26}, "spin_polarisation_at_fermi_level_percent": -25, "with_spin_orbit": {"sizes_of_spin_moments_μB": {"V": 1.32, "Mn": 3.44, "Ir": 0.26}, "net_spin_moment_μB_per_formula_unit": 2.22}, "without_it_on_the_same_k_points": {"sizes_of_spin_moments_μB": {"V": 1.33, "Mn": 3.44, "Ir": 0.26}, "net_spin_moment_μB_per_formula_unit": 2.21}, "list_of_orders": [{"order": "the ground state's order (spins opposed in all of the Mn–V pairs at 2.61 Å, none of the V–V pairs at 4.26 Å and none of the Mn–Mn pairs at 4.26 Å)", "energy_meV_per_magnetic_atom": 0}, {"order": "spins opposed in 3/4 of the Mn–V pairs at 2.61 Å, half of the V–V pairs at 4.26 Å and half of the Mn–Mn pairs at 4.26 Å (0.5 μB on V)", "energy_meV_per_magnetic_atom": 14.6}, {"order": "spins opposed in 3/4 of the Mn–V pairs at 2.61 Å, half of the V–V pairs at 4.26 Å and half of the Mn–Mn pairs at 4.26 Å (0.6 μB on V)", "energy_meV_per_magnetic_atom": 14.6}]}, "structure": {"cell": {"a": 6.021}, "sites": [["V", "4a", 0, 0, 0], ["Mn", "4c", 0.25, 0.25, 0.25], ["Ir", "4d", 0.75, 0.75, 0.75], ["Zn", "4b", 0.5, 0.5, 0.5]], "relaxed_in": "r²SCAN", "starting_structure": "a calculated one from the Open Quantum Materials Database"}, "ground_state": {"method": "r²SCAN", "program": "dft", "energy_above_hull_meV_per_atom": 75}, "notes_on_the_results": {"notes": ["By their coarse meshes of k-points, the list's energies can be several meV off.", "The polarisation is averaged over about 0.1 eV, and is negative since it favours the minority spin.", "The magnetic order is undecided, since the lowest states are too close to rank with confidence. One of them has opposed spins and no net moment, and the values are for another. Spins are opposed in all of the Mn–V pairs at 2.61 Å.", "This is the lowest state found from seven collinear starts. The list's distances and energies, per V or Mn atom, are from rougher runs with fewer k-points, on the structure relaxed from parallel spins. Some spins of a parallel start turned over by themselves, so there is no relaxed parallel state to compare with. The list leaves out further states, from +24 up."]}}